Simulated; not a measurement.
{"formula": "RbGd(SO4)2·H2O", "space_group": "P2_1/c", "property": "effective masses", "method": {"name": "r²SCAN without spin–orbit coupling or phonons, as the bare bands' conductivity masses, averaged over each edge's carriers at 300 K", "program": "The DFT code and BoltzTraP2 26.3.1"}, "notes": ["A carrier's mass is the harmonic mean over directions.", "The distance to the next band is the least at one k-point, among the states within 0.1 eV of the edge.", "A density-of-states mass is that of one band with both spins which would hold as many carriers.", "Spin–orbit coupling on its heavy atoms can change the masses markedly.", "The moments are held in their order, which a real crystal may have lost at 300 K. Another order, even of nearly the same energy, can halve or double a heavy mass.", "Values are capped at 50 mₑ. A heavier mass is only rough, and the interpolation's noise can make it far too light.", "Coordinates of k are in the reciprocal axes of the conventional cell.", "The remaining notes are on the crystal's structure and ground state.", "The gap in r²SCAN is typically 20 to 30% too narrow, by our tests.", "r²SCAN can choose the wrong magnetic order, or give one to a crystal that really has none."], "caution": "Some of these results are doubtful; see the notes after them.", "values": {"electron_mass_mₑ": "over 50", "electron_masses_by_direction_mₑ": {"at 11° from the normal to the bc plane": "over 50", "across that direction": "over 50"}, "electron_density_of_states_mass_mₑ": "over 50", "conduction_bottom_at": "zone-boundary point k = (0.5, 0.5, 0)", "distance_to_the_next_conduction_band_of_its_spin_eV": 0.0, "distance_to_the_conduction_bottom_of_the_other_spin_eV": 1.46, "hole_mass_mₑ": 31, "hole_masses_by_direction_mₑ": {"along b": 26, "at 7° from [101]": 27, "at 8° from [10−1]": 50}, "hole_density_of_states_mass_mₑ": 15, "effective_density_of_valence_states_at_300_K_per_cm3": 1.5e+21, "valence_top_at": "near k = (0.09, 0, 0.15)", "distance_to_the_next_valence_band_of_its_spin_eV": 0.0, "distance_to_the_valence_top_of_the_other_spin_eV": 0.01}, "structure": {"cell": {"a": 10.299, "b": 8.334, "c": 10.476, "beta": 119.43}, "sites": [["Rb", "4e", 0.2073, 0.1591, 0.1798], ["Gd", "4e", 0.255, 0.64, 0.039], ["H", "4e", 0.3283, 0.5178, 0.4798], ["H", "4e", 0.4436, -0.0601, 0.1386], ["S", "4e", 0.057, 0.6357, 0.1839], ["S", "4e", 0.5057, 0.706, 0.9024], ["O", "4e", 0.069, 0.7397, 0.5877], ["O", "4e", 0.0859, 0.7069, 0.3241], ["O", "4e", 0.0957, 0.0678, 0.3882], ["O", "4e", 0.1676, 0.5111, 0.2038], ["O", "4e", 0.3422, 0.5835, 0.5622], ["O", "4e", 0.3787, 0.6205, 0.902], ["O", "4e", 0.4048, 0.0902, 0.6301], ["O", "4e", 0.4025, 0.2115, -0.0406], ["O", "4e", 0.4447, 0.6769, 0.2795]], "relaxed_in": "r²SCAN", "starting_structure": "a calculated one from the Materials Project"}, "ground_state": {"method": "r²SCAN", "program": "dft", "energy_above_hull_meV_per_atom": 0, "magnetic_order": "ferromagnetic", "kind_of_order_is_decided_in_this_method": false}, "notes_on_the_results": {"notes": ["Electrons, whose edge lies at the zone-boundary point k = (0.5, 0.5, 0): 1000 mₑ at 11° from the normal to the bc plane and 2100 across that direction, with a harmonic mean of 1600. Their density-of-states mass, that of one band with both spins which would hold as many carriers as all their valleys do, is 55 mₑ. Two bands of one spin meet at the edge, to within 5 meV. The other spin's edge lies about 1.46 eV higher.", "HSE06 puts the conduction bottom at Γ, so the electrons' masses may differ from these.", "HSE06 puts the valence top at Γ, so the holes' masses may differ from these.", "The conduction bottom is probably gadolinium's empty 4f level, as it chiefly was in 161 of the 162 similar crystals with such heavy electrons whose edges we analysed. The electrons' masses then depend strongly on where that level falls, and in one repeat a second code's was nearly three times as heavy.", "The interpolation failed our checks on a uniform k-mesh of 72 points, so these masses are from one of 192, with any finer points near the band edges.", "The remaining notes are on the crystal's structure and ground state.", "The crystal's relaxation moved far from the starting structure.", "The magnetic order is undecided, since the lowest states are too close to rank with confidence."], "on_the_method": {"known_error": "We have no test on magnets or on bands as narrow as its electrons' and holes', whose masses depend strongly on the functional, and whose real carriers often hop as small polarons."}}, "run_times": {"this_property": ["r²SCAN single point with band energies, 18 runs (60 atoms, 60 k-points, spin-polarised): from 53 s (bands at 2 k-points) to 4.8 min (bands at 160 k-points) on 16 vCPUs (AMD EPYC), summing to 52 min.", "BoltzTraP2, band interpolation and Boltzmann transport, 2 runs (60 atoms, 63 bands): 10 s (123 irreducible k-points) and 13 s (540 irreducible k-points) on 4 vCPUs.", "Together these used 14 vCPU-hours."]}}